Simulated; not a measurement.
{"formula": "Sc2MnRu5B2", "space_group": "P4/mbm", "property": "magnetic ground state among collinear orders", "method": {"name": "r²SCAN", "program": "dft", "known_error": "On metals of V to Ni other than oxides and halides in our tests, it told rightly whether a magnet has a net moment or is an antiferromagnet in 82 of 96, made strong magnets' net moments 14% too large on average, and gave moments to 13 of 22 that have no magnetic order. Its competing phases and elements may have used any of our builds. Put on one zero, their energies agreed within 0.13 meV per atom in nine of ten, but about one magnetic run in fifty ended in another state."}, "notes": ["The moments are spins alone, and a site's is that within a sphere whose radius is about 0.4 of its atom's shortest bond.", "A label such as Ru1 counts that element's sites, in the structure's order.", "The polarisation is averaged over about 0.1 eV.", "Moments that are too large can reverse the polarisation's sign, as they do in iron.", "In our tests r²SCAN made most magnetic metals' net moments too large, a few by over half. A weak moment can be several times too large, and even a large one may not be real."], "caution": "Some of these results are doubtful; see the notes after them.", "structure": {"cell": {"a": 9.279, "c": 3.021}, "sites": [["Sc", "4g", 0.1744, 0.6744, 0], ["Mn", "2a", 0, 0, 0], ["Ru", "2c", 0, 0.5, 0.5], ["Ru", "8j", 0.0717, 0.2137, 0.5], ["B", "4g", 0.3753, 0.8753, 0]], "relaxed_in": "r²SCAN", "starting_structure": "a calculated one from the Alexandria database"}, "values": {"magnetic_order": "ferromagnetic", "kind_of_order_is_decided_in_this_method": true, "net_moment_μB_per_formula_unit": 2.09, "magnetisation_T": 0.19, "site_moments_μB": {"Mn": 3.16, "Ru1": -0.17, "Ru2": -0.17}, "spin_polarisation_at_fermi_level_percent": 10, "list_of_orders": [{"order": "parallel spins", "energy_meV_per_magnetic_atom": 0}, {"order": "spins opposed in half of the Mn–Mn pairs at 3.02 Å and none at 6.56 Å", "energy_meV_per_magnetic_atom": 18.3}, {"order": "spins opposed in none of the Mn–Mn pairs at 3.02 Å and half at 6.56 Å", "energy_meV_per_magnetic_atom": 41}, {"order": "spins opposed in none of the Mn–Mn pairs at 3.02 Å and all at 6.56 Å", "energy_meV_per_magnetic_atom": 41}, {"order": "spins opposed in all of the Mn–Mn pairs at 3.02 Å and none at 6.56 Å", "energy_meV_per_magnetic_atom": 62}]}, "ground_state": {"method": "r²SCAN", "program": "dft", "energy_above_hull_meV_per_atom": 0}, "notes_on_the_results": {"notes": ["By their coarse meshes of k-points, the list's energies can be several meV off.", "This is the lowest state found from seven collinear starts. The list's distances and energies, per Mn, are from rougher runs with fewer k-points, on the structure relaxed from parallel spins. With the two compared states relaxed and with the full k-points, the best other state of short period (spins opposed in none of the pairs at 3.02 Å and all at 6.56 Å) lies 30 meV per Mn higher. An order that turns over less often, as with two layers up and two down, or unevenly, as with one spin in four, lies closer to parallel spins, at +17.2 meV per Mn with the full k-points, but isn't counted as the best other state. The list leaves out further states, from +76 up."]}}